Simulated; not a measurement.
{"film": "Al3Sc", "face": "Al₃Sc(111)", "precursor": "ScCl3", "co_reactants": ["Al(C2H5)3"], "about": "A calculated cycle of thermal atomic layer deposition (ALD), in growth on one face of the film itself, so it says nothing of nucleation on another material. Its values are calculated, and use a measurement only where they say so. The precursor and the process may never have been tried, and volatility wasn't calculated. * marks an adsorbed species, (g) a gas and (s) a solid. Formulas show which atoms are joined, and no multiple bonds.", "caveat": "In rev-vdW-DF2's tests of this slab with Cl, CO and an adatom, a finer k-mesh than the energies' moved an energy of adsorption by up to 0.03 eV (2.3%), a wider cell (where the site was the same) by 0.04 eV (2.8%), and more held layers by 0.11 eV (7.6%), where the percentages are of those energies' mean size.", "series": ["Thermal ALD on Al₃Sc(111) with Al(C2H5)3, in which the metal's precursor changes", "Thermal ALD on Al₃Sc(111) from ScCl3, in which the co-reactant changes", "Thermal ALD from ScCl3 and Al(C2H5)3, in which the film or its face changes"], "conditions": "ScCl3 at 10 Pa for 2 s, then Al(C2H5)3 at 100 Pa for 10 s, each followed by 5 s in vacuum. Single ScCl3 units are in equilibrium with larger molecules, which are taken to land as such units with no barrier. Single Al(C2H5)3 units are in equilibrium with larger molecules, which are taken to land as such units with no barrier.", "method": {"slab": "The slab was cut from the crystal at rev-vdW-DF2's lattice (a = 4.094 Å), and is 7.3 Å thick, with its lowest 50% of atoms held and Al and Sc outermost. In rev-vdW-DF2 it had the lowest surface energy of 9 endings of 5 low-index faces that aren't polar, each in its smallest cell, at chemical potentials midway between those of the film's equilibria with its two neighbouring solids.", "dft": "Plane-wave PAW DFT in our DFT code. Each adsorbed fragment and each step was calculated alone on a slab about 11 to 14 Å wide. Learned potentials proposed poses and paths, and rev-vdW-DF2 gave the structures and the adsorbates' harmonic vibrations. r²SCAN+rVV10, optB88-vdW and RPBE are single points on those. optB88-vdW is close kin to rev-vdW-DF2, so their agreement shows little. RPBE has no dispersion, and can leave a molecule unbound on those structures, which acts as a false barrier to its landing, so its kinetics means little for bulky precursors.", "network": "The steps were listed by rule: the loss of each ligand, the scissions of small fragments, chosen transfers of H and of ligands, and the ways to volatile products. A step outside that list may be faster. A metal complex or silane that any of our cycles doses is taken only in the pose in which it lands, even where a step makes it on the face. Some have a form that is lower by 0.2 to about 2 eV, so such a step can be far too slow. No step here joins C* to C2*, which can matter. The co-reactant by itself runs on all this cycle's steps, which depend on the precursor's ligands, so its own deposit, and whether growth counts as self-limited, can differ greatly between cycles on one face.", "rates": "Harmonic transition-state theory, on the adsorbates' own modes less a saddle's lowest, with those under 50 cm⁻¹ raised to that, and ideal gases with their full entropy. There's no tunnelling, and equivalent paths count once. Diffusion and a molecule's landing in its adsorbed state are assumed to have no barrier. An atom joins or leaves a solid, with no barrier, as a bare adatom. On a flat face a lone one usually lies well above the solid, so the last ligand may leave more easily at a real step or island. A metal atom can also do so with one of the face's O, as at a kink, and in a further run with one halogen. Either can give etching, which may or may not be real. Where DFT's layers of a compound film's own elements, or of Al or Zn, gather into islands, atoms also pass straight between those and the solids, which can speed etching as well as growth, though a step's values are a lone adatom's. Other atoms first have to leave theirs.", "simulation": "Our own mean-field rate equations, with 15 sites a nm² and nothing fitted to measurements, ran from the clean face for up to 100 cycles. Residues can go on building up for thousands, so even a growth that isn't marked as still changing may later fall, or stop. By-products never return, one with a metal, Si or B but no C or H leaves no faster than its vapour pressure in that functional allows (where it isn't also a reactant, and the calculated solids and 100 Pa of O2 can make it up; RPBE's is often many powers of ten above the others', and can give false etching), and the face keeps its structure. In a cycle, residues stay on top and block the face, and a solid that their chemical potentials favour is only noted. The precursor was also run by itself, on the steps that all its cycles on this face share, and once more with its metal's carbides, nitrides, oxides and phosphides free to grow and one atomic layer of the film within reach. Any carbon of its own can also become graphite, with no barrier, in a third such run, and in no other. In those three its own O, and its N except on a nitride, are crowded as its other fragments are. No other solid has a surface of its own, so the model can miss the growth of an oxide that ends a real window. The cycles ended sooner only where they repeated exactly, or were very slow to integrate. Any others are marked as still changing if their deposit varied by over 5% plus 0.005 atoms a nm² in the last 30, unless they swing. A swing's mean can depend on the time steps. The metal and each calculated compound of the film's two elements can grow, with no barrier to nucleation or to mixing, though a bare metal atom reaches a compound only through its pure solid, and one atomic layer of the earlier film can react in each cycle, or in the whole of a reactant's run by itself. Many windows rest on that depth. Bare foreign adatoms that are under 1e-20 a site name no solid, unless the face also holds islands of them, or bare carbon chains.", "crowding": "A fragment's binding weakens as in DFT's layers of it, or of one with the same two or more atoms other than H, and steeply beyond the densest, which a small cell can make too sharp for a large ligand. Any other, and NH3, is raised by the layer's spreading pressure times its van der Waals footprint, and if it's volatile by at most its binding. Any attraction in DFT's layers is left out, unless single atoms gather into islands. A gas with a calculated vapour pressure counts as volatile above 1e-4 Pa, a sharp switch that can itself start or stop the growth. Only this cycle's own layers lend their curves, so another cycle on this face may crowd the same fragment differently. A molecule that may lie on top of the layer takes almost no room, so one that evaporates slowly can pile up past a layer. A metal complex's saddle is raised as its reactants are, and any other by the mean of its two sides. There are no hydrogen bonds between unlike species, so NH3 and H2O are hindered too much. In 5678 of our rev-vdW-DF2 calculations of a fragment or a saddle in a layer of another, made after this rule was chosen, the mean rise was 0.52 eV, and 0.80 eV by this rule, whose mean error was 0.50 eV (77% of the rises' mean size). 40% of those layers were of O, CO, Cl or F, and 75% on pure metals. A full layer can jam, since a step's products need their whole size in it, which can give a false lack of growth. Growth can be very sensitive to those sizes: making one residue 7% smaller cut one cycle's a hundredfold, and giving fragments that differ only in H their own sizes, in place of one, moved some onsets by over 200 K, in several functionals alike. The model also assumes that H crowds only H, that bare metal atoms crowd only each other, that a co-reactant's own O, N, halogen, Si, B, Al or Zn species crowd only each other (but for O beside a halide or oxide precursor), and that all the rest crowd each other. In DFT's layers those groups do crowd each other. The assumption stands in for a real layer's defects and for reactions on top of it, so the groups' amounts can add up to more than a real face holds. One further run has a single group."}, "checks_against_measurements": ["This model missed our pass mark against published processes (70% of each outcome right, and temperatures within 50 K, better than guessing their median and 75% in order). So did an earlier version, whose cases guided its changes. It ran at its own doses, on flat faces, and is fitted to no case, but wasn't built blind to any. Growth counted, self-limited or not, at any temperature that the paper tried, unless one foreign solid stayed favoured. The figures are rev-vdW-DF2's. Its new cases are too few for a pass. Of 6 processes that grew the metal, it grew it in 3, but all of those are just old cases with one more dose. In 6 that grew an oxide or a nitride, it grew no metal, but nothing else either. For 7 precursors, its temperatures of decomposition were a mean 219 K from the published ones (42% of the absolute temperature; +162 K with its sign), or 120 K (23%; +40 K) if their carbon can become graphite, against 85 K for guessing their median. Many of the published ones are only upper bounds, and one is disputed. On the old cases, which are no test of the changes, it grew the metal in 19 of the 24 that did (RPBE in 4, and rev-vdW-DF2 in 2 if every adsorbate crowds every other), and wrongly in 3 of the 11 that didn't. It was off by 78 K (16%; +58 K) in 18 lowest reported temperatures of growth, against 47 K for guessing, and by 267 K (50%; +255 K) in 8 of decomposition, or 126 K (24%; +37 K) with graphite, against 86 K. Temperatures outside 50 to 650 °C count as those ends, and without graphite 9 of the 15 precursors didn't decompose below 650 °C. Most of the processes that grew the metal burn the ligands of Ru, Rh or Ir, and none confirms the model's growth from a chloride, or of a silicide or an aluminide.", "Against the tabulated enthalpies of 26 whole reactions of 12 precursors (halides, carbonyls and RuO₄), for each molecule of precursor, the mean absolute error was 1.57 eV (47% of the mean size) in rev-vdW-DF2, 1.59 (47%) in r²SCAN+rVV10, 1.94 (57%) in optB88-vdW and 1.76 (52%) in RPBE. Every one was too far uphill in every method, so the methods' spread doesn't show this error. VASP repeated three of them in all but RPBE, and was a further 0.05 to 0.36 eV uphill (2% to 13% of the error). In rev-vdW-DF2, 93 differences between them of over 0.3 eV (5.1 on average) were 15% off, and 95% had the right sign. So rev-vdW-DF2 missed our pass mark (0.5 eV and 15%). For 3 that burn two precursors' ligands, the mean absolute error was 5.53 eV (8.9% of the mean size) in rev-vdW-DF2, 4.46 (7.1%) in r²SCAN+rVV10, 5.67 (9.1%) in optB88-vdW and 4.88 (7.8%) in RPBE. So rev-vdW-DF2 missed our pass mark (the same).", "Against 15 barriers of small molecules on Ru, Rh, Ir and NiAl, derived from measurements (three are those of functionals that match molecular beams, one of them RPBE), the mean absolute error was 0.41 eV (46% of the mean size) in rev-vdW-DF2, 0.50 (55%) in r²SCAN+rVV10, 0.35 (39%) in optB88-vdW and 0.16 (18%) in RPBE. On average rev-vdW-DF2 put the 7 from the gas 0.56 eV (77%) too low, the 5 splittings on the surface 0.29 eV (31%) too low and the 3 recombinations 0.28 eV (22%) too high. In rev-vdW-DF2, 29 differences between them of over 0.2 eV (0.87 on average) were 58% off, and 86% had the right sign. So rev-vdW-DF2 missed our pass mark (0.2 eV and 25%, with differences under 50% off and 85% right in sign). RPBE met it. Trends between faces are barely tested. No measured case had a halogen, a precursor or a large ligand, or was on Mo or a silicide.", "Against 9 binding energies of H, O and small molecules on Ru, Rh and Ir, derived from measurements, the mean absolute error was 0.33 eV (29% of the mean size) in rev-vdW-DF2, 0.49 (43%) in r²SCAN+rVV10, 0.33 (29%) in optB88-vdW and 0.29 (25%) in RPBE. In rev-vdW-DF2, all of them were too strong. RPBE's error is mostly that of NH₃ and two alkanes, which it binds too weakly or not at all. In rev-vdW-DF2, 7 differences between them of over 0.2 eV (0.61 on average) were 25% off, and 100% had the right sign. So rev-vdW-DF2 missed our pass mark (0.2 eV and 25%, with differences under 50% off and 85% right in sign). Trends between faces are barely tested. No measured case had a halogen, a precursor or a large ligand, or was on Mo or a compound."], "this_network": {"fragments": 38, "steps": {"with a saddle": 52, "with no saddle on their lowest proposed path": 3, "with an estimated top": 4, "dropped, since a fragment of theirs falls apart by itself": 1}, "layers": 11}, "how_steps_are_given": "Each functional's list is the reaction energy and the barrier (electronic, in eV), and log10 of the rate constant per second at 200, 300 and 400 °C. All are for the bare face, and count from reactants that lie apart, so crowding changes them. A rate is the constant times each reactant's coverage, and a landing's is for one site at its dose's pressure. The bonds and the prefactor are rev-vdW-DF2's, and the prefactor goes with the electronic barrier at 300 °C. The lists of fastest steps rank only scissions, chosen transfers and desorption, and not additions or most other reverse steps, which may be faster.", "cycle": {"simulation": "rev-vdW-DF2's at 400 °C", "outcome": "the cycles deposit an excess of the co-reactant's metal, with solid C favoured; the co-reactant by itself, from the clean face, goes on depositing its own metal", "route": "A closed route for one unit of film, which doesn't run at any useful rate. It's pieced together from the commonest steps in any of that simulation's cycles, with a preference for taking up a co-reactant and for ordinary by-products.", "net": {"reaction": "6 Al(C2H5)3(g) + 1/2 [ScCl3]2(g) → Al3Sc(s) + 3 Al(C2H5)2Cl(g) + 12 C2H4(g) + 6 H2(g)", "electronic energy, and free energy at 200, 300 and 400 °C with each gas at 1 bar, in eV": {"rev-vdW-DF2": [10.41, -0.01, -1.83, -3.64], "r²SCAN+rVV10": [11.77, 1.35, -0.47, -2.27], "optB88-vdW": [10.71, 0.29, -1.53, -3.34], "RPBE": [9.18, -1.23, -3.05, -4.86]}, "agreement": "The functionals agree on the sign at 300 °C, where they differ by up to 2.58 eV, or 150% of its mean size.", "by_other_methods": {"about": "Enthalpy at 298 K, partly from measurement. The gases and the solid's free atoms are in each method, in Gaussians, with rev-vdW-DF2's vibrations. The atoms condense by their elements' measured enthalpies of sublimation (CRC Handbook, 2000), and a compound forms from its elements in rev-vdW-DF2. It has no spin–orbit coupling, whose lowering of a heavy atom would put deposition further downhill. No rate or simulation uses it. Against the tabulated enthalpies of 12 reductions of gaseous halides and oxides by H₂, the mean absolute error was 0.46 eV (20% of the mean size) in ωB97M-V, 0.55 (23%) in ωB97M(2) and 0.35 (15%) in CCSD(T). So ωB97M-V missed our pass mark (0.5 eV and 15%). On the 26 reactions by which the slabs' methods were checked, the mean absolute error was 0.72 eV (21% of the mean size) in ωB97M-V, 0.85 (25%) in ωB97M(2) and 0.32 (9.4%) in CCSD(T). On the 3 that burn ligands, the mean absolute error was 1.68 eV (2.7% of the mean size) in ωB97M-V, 1.68 (2.7%) in ωB97M(2) and 0.32 (2.1%) in CCSD(T) (on the 1 that gave a value). No scored case had Rh or Ir.", "enthalpy_at_25_°C_eV": {"CCSD(T)": 8.93, "ωB97M-V": 9.62, "ωB97M(2)": 9.62}}}, "doses": [{"dose": "ScCl3", "sum": "1/2 [ScCl3]2(g) → ScCl3*", "steps": [{"step": "[ScCl3]2(g) → 2 ScCl3*", "times": "1/2", "rev-vdW-DF2": [-3.95, 0.0, 3.7, 3.6, 3.6], "r²SCAN+rVV10": [-4.1, 0.0, 3.7, 3.6, 3.6], "optB88-vdW": [-4.06, 0.0, 3.7, 3.6, 3.6], "RPBE": [-2.06, 0.0, 3.7, 3.5, 2.4]}]}, {"dose": "Al(C2H5)3", "sum": "6 Al(C2H5)3(g) + ScCl3* → Al3Sc(s) + 3 Al(C2H5)2Cl(g) + 12 C2H4(g) + 6 H2(g)", "steps": [{"step": "Al(C2H5)3(g) → Al(C2H5)3*", "times": "6", "rev-vdW-DF2": [-1.43, 0.0, 4.9, 4.8, 4.8], "r²SCAN+rVV10": [-1.47, 0.0, 4.9, 4.8, 4.8], "optB88-vdW": [-1.49, 0.0, 4.9, 4.8, 4.8], "RPBE": [-0.05, 0.0, -0.3, -0.2, -0.2]}, {"step": "Al(C2H5)3* → Al(C2H5)2* + C2H5*", "times": "6", "rev-vdW-DF2": [-0.34, 0.18, 10.1, 10.4, 10.7], "r²SCAN+rVV10": [-0.45, 0.13, 10.6, 10.9, 11.0], "optB88-vdW": [-0.25, 0.21, 9.7, 10.1, 10.4], "RPBE": [-0.36, 0.24, 9.4, 9.9, 10.2], "bonds_at_the_saddle": "Al–C 2.63 Å", "log10_prefactor": 12.0}, {"step": "Al(C2H5)2* → Al(C2H5)* + C2H5*", "times": "3", "rev-vdW-DF2": [0.02, 0.78, 3.9, 5.3, 6.3], "r²SCAN+rVV10": [-0.1, 0.72, 4.6, 5.9, 6.8], "optB88-vdW": [0.07, 0.83, 3.4, 4.9, 6.0], "RPBE": [0.06, 0.93, 2.4, 4.1, 5.2], "bonds_at_the_saddle": "Al–C 2.52 Å", "log10_prefactor": 12.2}, {"step": "ScCl3* → ScCl2* + Cl*", "rev-vdW-DF2": [0.65, 0.69, 5.3, 6.6, 7.5], "r²SCAN+rVV10": [0.67, 0.73, 4.9, 6.2, 7.2], "optB88-vdW": [0.69, 0.72, 5.0, 6.4, 7.3], "RPBE": [0.68, 0.7, 5.2, 6.5, 7.5], "bonds_at_the_saddle": "Sc–Cl 3.60 Å", "log10_prefactor": 12.7}, {"step": "Al(C2H5)* → Al* + C2H5*", "times": "3", "rev-vdW-DF2": [0.2, 1.14, 1.5, 3.5, 4.9], "r²SCAN+rVV10": [0.19, 1.31, -0.3, 2.0, 3.7], "optB88-vdW": [0.25, 1.14, 1.5, 3.5, 4.9], "RPBE": [0.58, 1.38, -1.1, 1.4, 3.2], "bonds_at_the_saddle": "Al–C 2.93 Å", "log10_prefactor": 13.5}, {"step": "ScCl2* → ScCl* + Cl*", "rev-vdW-DF2": [0.86, 0.86, 3.5, 5.1, 6.2], "r²SCAN+rVV10": [0.91, 0.93, 2.7, 4.5, 5.7], "optB88-vdW": [0.89, 0.89, 3.2, 4.9, 6.0], "RPBE": [0.91, 0.91, 3.0, 4.7, 5.9], "bonds_at_the_saddle": "Sc–Cl 3.76 Å", "log10_prefactor": 12.6}, {"step": "C2H5* → C2H4* + H*", "times": "12", "rev-vdW-DF2": [0.0, 0.81, 6.4, 7.7, 8.7], "r²SCAN+rVV10": [-0.04, 0.92, 5.2, 6.7, 7.8], "optB88-vdW": [-0.01, 0.8, 6.5, 7.8, 8.7], "RPBE": [0.17, 0.78, 6.6, 7.9, 8.8], "bonds_at_the_saddle": "C–H 1.54 Å", "log10_prefactor": 14.8}, {"step": "C2H4* → C2H4(g)", "times": "12", "rev-vdW-DF2": [0.99, 0.99, 6.5, 8.3, 9.5], "r²SCAN+rVV10": [1.14, 1.14, 4.9, 6.9, 8.3], "optB88-vdW": [0.96, 0.96, 6.8, 8.5, 9.7], "RPBE": [0.26, 0.26, 13.0, 13.1, 13.1], "log10_prefactor": 17.0}, {"step": "ScCl* → Sc* + Cl*", "rev-vdW-DF2": [0.99, 0.99, 2.1, 3.9, 5.2], "r²SCAN+rVV10": [1.09, 1.1, 0.9, 2.9, 4.3], "optB88-vdW": [1.01, 1.01, 1.8, 3.7, 5.0], "RPBE": [1.07, 1.07, 1.3, 3.3, 4.7], "bonds_at_the_saddle": "Sc–Cl 4.44 Å", "log10_prefactor": 12.6}, {"step": "Al(C2H5)2* + Cl* → Al(C2H5)2Cl*", "times": "3", "note": "Its lowest proposed path had no saddle. Any further barrier is the height of a pose on that path over the lowest one.", "rev-vdW-DF2": [0.07, 0.17, 11.1, 11.5, 11.7], "r²SCAN+rVV10": [0.11, 0.19, 10.8, 11.3, 11.6], "optB88-vdW": [0.02, 0.15, 11.3, 11.6, 11.9], "RPBE": [0.09, 0.26, 10.1, 10.7, 11.1], "log10_prefactor": 12.9}, {"step": "Al(C2H5)2Cl* → Al(C2H5)2Cl(g)", "times": "3", "rev-vdW-DF2": [1.69, 1.69, -0.2, 2.8, 5.0], "r²SCAN+rVV10": [1.74, 1.74, -0.7, 2.4, 4.6], "optB88-vdW": [1.77, 1.77, -0.9, 2.2, 4.4], "RPBE": [0.51, 0.51, 12.4, 13.1, 13.1], "log10_prefactor": 17.8}, {"step": "2 H* → H2*", "times": "6", "note": "Its top is the highest of several saddles.", "rev-vdW-DF2": [0.59, 1.05, 2.3, 4.3, 5.6], "r²SCAN+rVV10": [0.71, 1.14, 1.3, 3.5, 4.9], "optB88-vdW": [0.6, 1.1, 1.8, 3.8, 5.2], "RPBE": [0.52, 2.5, 4.4, 5.8], "bonds_at_the_saddle": "H–H 1.01 Å", "log10_prefactor": 13.5}, {"step": "H2* → H2(g)", "times": "6", "rev-vdW-DF2": [0.28, 0.28, 11.8, 12.1, 12.3], "r²SCAN+rVV10": [0.3, 0.3, 11.5, 11.9, 12.2], "optB88-vdW": [0.27, 0.27, 11.9, 12.2, 12.4], "RPBE": [0.09, 0.09, 13.0, 13.1, 13.1], "log10_prefactor": 14.6}, {"step": "Sc* → Sc(s)", "reaction_energy_eV": {"rev-vdW-DF2": -0.43, "r²SCAN+rVV10": -0.4, "optB88-vdW": -0.45, "RPBE": -0.41}}, {"step": "1/3 Sc(s) + Al* → 1/3 Al3Sc(s)", "times": "3", "reaction_energy_eV": {"rev-vdW-DF2": -0.69, "r²SCAN+rVV10": -0.7, "optB88-vdW": -0.63, "RPBE": -0.69}}]}]}, "competing_reactions": {"fastest_steps_of_each_reactant_and_ligand": {"ScCl3*": [{"step": "ScCl3* → ScCl2* + Cl*", "values": "as above"}, {"step": "ScCl3* + Al* → ScCl2* + AlCl*", "rev-vdW-DF2": [0.73, 0.93, 2.9, 4.6, 5.8], "r²SCAN+rVV10": [0.68, 0.94, 2.7, 4.5, 5.7], "optB88-vdW": [0.78, 0.96, 2.5, 4.3, 5.6], "RPBE": [0.44, 0.73, 5.0, 6.3, 7.3], "bonds_at_the_saddle": "Sc–Cl 4.55 Å, Cl–Al 2.20 Å", "log10_prefactor": 12.8}, {"step": "Al(C2H5)2* + ScCl3* → Al(C2H5)2Cl* + ScCl2*", "note": "Its top isn't a converged saddle, but is held where a learned potential's was.", "rev-vdW-DF2": [0.72, 1.2, 3.1, 4.4], "r²SCAN+rVV10": [0.77, 1.09, 0.4, 2.5, 3.9], "optB88-vdW": [0.71, 1.0, 1.4, 3.3, 4.6], "RPBE": [0.77, 1.14, 0.0, 2.1, 3.6], "log10_prefactor": 12.1}, {"step": "ScCl3* → ScCl3(g)", "rev-vdW-DF2": [2.97, 2.97, -13.3, -8.0, -4.3], "r²SCAN+rVV10": [3.12, 3.12, -14.9, -9.3, -5.4], "optB88-vdW": [3.06, 3.06, -14.2, -8.7, -4.9], "RPBE": [1.82, 1.82, -1.0, 2.2, 4.4], "log10_prefactor": 18.2}], "Al(C2H5)3*": [{"step": "Al(C2H5)3* → Al(C2H5)2* + C2H5*", "values": "as above"}, {"step": "Al(C2H5)3* → Al(C2H5)3(g)", "rev-vdW-DF2": [1.43, 1.43, 3.5, 6.0, 7.8], "r²SCAN+rVV10": [1.47, 1.47, 3.1, 5.7, 7.5], "optB88-vdW": [1.49, 1.49, 2.8, 5.5, 7.3], "RPBE": [0.05, 0.05, 13.0, 13.1, 13.1], "log10_prefactor": 18.6}, {"step": "Al(C2H5)3* + ScCl3* → Al(C2H5)3Cl* + ScCl2*", "note": "Its top is the highest of several saddles.", "rev-vdW-DF2": [1.12, -3.3, -0.6, 1.2], "r²SCAN+rVV10": [1.17, 1.42, -3.1, -0.5, 1.3], "optB88-vdW": [1.09, 1.41, -3.0, -0.4, 1.4], "RPBE": [0.87, 1.31, -1.9, 0.5, 2.1], "bonds_at_the_saddle": "Sc–Cl 3.72 Å, Al–Cl 2.22 Å", "log10_prefactor": 12.0}], "C2H5*": [{"step": "C2H5* → C2H4* + H*", "values": "as above"}, {"step": "C2H5* → CH3CH* + H*", "rev-vdW-DF2": [-0.35, 0.89, 4.8, 6.2, 7.3], "r²SCAN+rVV10": [-0.41, 0.94, 4.4, 5.9, 7.0], "optB88-vdW": [-0.37, 0.93, 4.5, 6.0, 7.0], "RPBE": [-0.22, 1.0, 3.7, 5.3, 6.5], "bonds_at_the_saddle": "C–H 1.61 Å", "log10_prefactor": 14.1}, {"step": "C2H5* → CH2* + CH3*", "rev-vdW-DF2": [-0.26, 1.8, -5.0, -1.8, 0.5], "r²SCAN+rVV10": [-0.33, 1.92, -6.3, -2.9, -0.4], "optB88-vdW": [-0.3, 1.76, -4.6, -1.5, 0.8], "RPBE": [-0.13, 1.81, -5.1, -1.8, 0.5], "bonds_at_the_saddle": "C–C 2.18 Å", "log10_prefactor": 14.1}]}, "the_precursor_alone": {"about": "One dose and purge of the precursor on the clean face at 400 °C, in rev-vdW-DF2's simulation.", "gases_given_off_less_taken_up_per_nm2": {"[ScCl3]2(g)": -1.3, "AlCl(g)": 0.061, "ScCl3(g)": 0.026}, "left_on_each_nm2": {"ScCl3*": 2.5, "Al*": 0.25}, "one_of_its_routes": "[ScCl3]2(g) → 2 ScCl3*", "steps": [{"step": "[ScCl3]2(g) → 2 ScCl3*", "values": "as above"}]}, "by_thermodynamics": {"about": "Each reactant's most favourable overall reaction by itself or with the film, whatever its rate, among the calculated solids and this network's gases, by rev-vdW-DF2's free energy at 300 °C.", "ScCl3": {"reaction": "[ScCl3]2(g) → 2 ScCl3(s)", "electronic energy, and free energy at 200, 300 and 400 °C with each gas at 1 bar, in eV": {"rev-vdW-DF2": [-2.75, -1.5, -1.25, -1.01], "r²SCAN+rVV10": [-3.13, -1.87, -1.63, -1.38], "optB88-vdW": [-3.13, -1.88, -1.63, -1.39], "RPBE": [-0.75, 0.51, 0.75, 1.0]}, "agreement": "The functionals disagree on the sign at 300 °C, where they differ by up to 2.38 eV, or 181% of its mean size."}, "Al(C2H5)3": {"reaction": "7/3 Al3Sc(s) + Al(C2H5)3(g) → 2 Al4C3(s) + 7/3 ScH2(s) + 31/6 H2(g)", "electronic energy, and free energy at 200, 300 and 400 °C with each gas at 1 bar, in eV": {"rev-vdW-DF2": [-1.56, -4.49, -4.79, -5.09], "r²SCAN+rVV10": [-1.94, -4.86, -5.16, -5.47], "optB88-vdW": [-2.59, -5.52, -5.81, -6.12], "RPBE": [1.66, -1.27, -1.56, -1.87]}, "agreement": "The functionals agree on the sign at 300 °C, where they differ by up to 4.25 eV, or 98% of its mean size."}}, "decomposition_in_the_gas": {"method": "Single points in Gaussian bases in our DFT code, on PBE0-D3(BJ) structures, for the single steps that a search with the learned potential OrbMol-v2 found likeliest. Saddles have transition-state theory's rates, and bonds that break without one a ceiling, from rejoining at every collision. The rates are for 10 Pa of the vapour in 100 Pa of N2, and are forward ones alone, so less is lost where the products rejoin. Surfaces, chains and routes of several steps aren't counted, and can be far faster. Against 5 measured rates of silanes' and aluminium alkyls' eliminations at high pressure, the rates were off by a mean factor of 18.1 in ωB97M-V, 19.8 in PBE0-D3(BJ) and 86.0 in r²SCAN-D4. As free-energy barriers, in ωB97M-V, 8 differences between them of over 0.2 eV (0.68 on average) were 29% off, and 100% had the right sign. So ωB97M-V missed our pass mark (tenfold, with differences under 50% off and 85% right in sign). No transition metal's rate was checked, nor the slowing at low pressure. These rates aren't in the simulation.", "ScCl3": {"fastest_at_400_°C": "ScCl3 → ScCl2 + Cl", "doubts": ["Some of these results are doubtful; see the notes after them."], "log10 of the calculated channels' forward rate per second at 200, 300 and 400 °C": {"ωB97M-V": [-44.1, -33.1, -25.4], "PBE0-D3(BJ)": [-44.3, -33.2, -25.5], "r²SCAN-D4": [-45.4, -34.1, -26.3], "ωB97M(2)": [-45.1, -33.9, -26.1], "CCSD(T)": [-46.0, -34.6, -26.7]}, "notes_on_the_results": {"doubts": ["These are the rates of the route through single ScCl3 alone, and neither the vapour's rate nor a ceiling on it: at 300 °C it's mostly oligomers, which may decompose far faster by themselves.", "The splitting of Sc2Cl6 isn't counted as decomposition. In ωB97M-V, under 0.1% of the formula units in 10 Pa are single ScCl3 at 100 °C, and 5.1% at 400 °C. The total lacks their reactions with each other, and the oligomers' own channels."]}}, "Al(C2H5)3": {"fastest_at_400_°C": "Al(C2H5)3 → AlH(C2H5)2 + C2H4", "log10 of the calculated channels' forward rate per second at 200, 300 and 400 °C": {"ωB97M-V": [-1.5, 1.0, 2.8], "PBE0-D3(BJ)": [-0.8, 1.6, 3.3], "r²SCAN-D4": [0.5, 2.6, 4.2], "ωB97M(2)": [-2.0, 0.6, 2.4], "CCSD(T)": [-1.8, 0.8, 2.6]}}}}, "simulated_growth": {"about": "Simulated every 25 °C. Growth is the metal's atoms a nm² in the last cycle, and counts from 0.15. It's unlimited, as in chemical vapour deposition, if it's over 30 or if a dose of the precursor by itself still deposits over a quarter as much after 200 to 1,900 s of it, on the shared steps, which lack any traps or routes that this cycle's add. That deposit may then still be changing, by tenfold or more. What one reactant deposits otherwise is named at about that share, and etching is a net loss of the metal. Such rates assume an endless supply of gas. Self-limited growth needn't be saturated, since the cycle may clear the residues that stop a reactant by itself. A window is where growth is self-limited, the metal's share of the deposit is within 9 at.% of the film's, the precursor doesn't go on depositing with its residues, and no foreign solid is named. One is named only if it's favoured at the end of every dose (in unlimited growth, of the precursor's), among the elements and the incomplete set of compounds, nearly all binary, that were calculated. The face also has to hold over one atom a nm² of each of its foreign elements, even if only in whole ligands, so a solid may be favoured within a window too. Of several, the one that gains most for each of its atoms is named, though another may be more stable. All four functionals put every checked deposition from a halide, a carbonyl or RuO4 too far uphill, by about half of its enthalpy's mean size, so a lack of growth, or etching, may be false even where they agree.", "doubt": "In rev-vdW-DF2 ScCl3's dose is over 10,000 times its vapour pressure at 50 to 350 °C, so it would probably just condense there. The model doesn't let it, so any growth there may be false. ", "rev-vdW-DF2": {"outcomes": {"50 °C": "no growth of Al3Sc, with solid C favoured", "75 °C": "no growth of Al3Sc, with solid Al4C3 favoured", "100 °C": "the cycles deposit an excess of the co-reactant's metal, with solid Al4C3 favoured", "125 to 150 °C": "the cycles deposit an excess of the co-reactant's metal, with solid C favoured", "175 to 300 °C": "no growth of Al3Sc, with solid C favoured", "325 °C": "no growth of Al3Sc, with solid C favoured; the co-reactant by itself, from the clean face, goes on depositing its own metal", "350 to 600 °C": "the cycles deposit an excess of the co-reactant's metal, with solid C favoured; the co-reactant by itself, from the clean face, goes on depositing its own metal", "625 to 650 °C": "the cycles deposit an excess of the co-reactant's metal, off the film's composition, with solid C favoured; the co-reactant by itself, from the clean face, goes on depositing its own metal"}, "°C": [100, 150, 200, 250, 300, 350, 400], "Sc in a cycle": [0.0069, 0.057, 0, 0, 0, 0, 0], "Al in a cycle": [2.2, 65, 0, 0, 0.11, 1.3, 8.8], "Sc from the precursor alone": [0, 0, 0, 0, 0, 0, 0], "atoms from Al(C2H5)3 alone, in one dose after a long exposure of the clean face": [0.011, 0, 0, 0, 0.13, 1.2, 8.6], "still_changing_in_the_last_cycle": "150 and 300 °C", "earlier_cycles_that_did_grow_where_the_last_doesn't,_if_ten_or_more": {"175 °C": 12}, "at_325_°C_where_the_cycles_give_no_growth": {"left_on_each_nm2": {"Al*": 14, "C2*": 6.7, "Al(C2H5)*": 2.9, "C*": 0.34}, "most_limiting_step": "C2H5* → C2H4* + H*, in the dose and purge of Al(C2H5)3. Its barrier on the bare face is 0.81 eV. Made ten times faster both ways, it raises the growth a few cycles later from 5.5e-06 to 0.00056, the most of 27 tried that pile up no residue. Over the last 20 of 200 more cycles the mean growth is 0.00056 with that haste, and 5.5e-06 without."}}, "r²SCAN+rVV10": {"outcomes": {"50 °C": "no growth of Al3Sc, with solid Sc4C3 favoured", "75 to 100 °C": "no growth of Al3Sc, with solid C favoured", "125 °C": "no growth of Al3Sc, with solid Al4C3 favoured", "150 to 175 °C": "the cycles deposit an excess of the co-reactant's metal, with solid C favoured", "200 to 350 °C": "no growth of Al3Sc, with solid C favoured", "375 °C": "no growth of Al3Sc, with solid C favoured; the co-reactant by itself, from the clean face, goes on depositing its own metal", "400 to 575 °C": "the cycles deposit an excess of the co-reactant's metal, with solid C favoured; the co-reactant by itself, from the clean face, goes on depositing its own metal", "600 to 650 °C": "the cycles deposit an excess of the co-reactant's metal, off the film's composition, with solid C favoured; the co-reactant by itself, from the clean face, goes on depositing its own metal"}, "°C": [100, 150, 200, 250, 300, 350, 400], "Sc in a cycle": [0, 0, 0, 0, 0, 0, 0], "Al in a cycle": [0, 1.2, 0, 0, 0, 0.12, 1.2], "Sc from the precursor alone": [0, 0, 0, 0, 0, 0, 0], "atoms from Al(C2H5)3 alone, in one dose after a long exposure of the clean face": [0, 0, 0, 0, 0, 0.11, 1.2], "still_changing_in_the_last_cycle": "125 °C", "earlier_cycles_that_did_grow_where_the_last_doesn't,_if_ten_or_more": {"200 °C": 19}, "at_375_°C_where_the_cycles_give_no_growth": {"left_on_each_nm2": {"Al*": 14, "C2*": 6.0, "Al(C2H5)*": 3.5, "C*": 1.6}, "most_limiting_step": "C2H5* → C2H4* + H*, in the dose and purge of Al(C2H5)3. Its barrier on the bare face is 0.92 eV. Made ten times faster both ways, it raises the growth a few cycles later from 3e-05 to 0.00062, the most of 26 tried that pile up no residue. Over the last 20 of 200 more cycles the mean growth is 0.00062 with that haste, and 3e-05 without."}}, "optB88-vdW": {"outcomes": {"50 to 75 °C": "no growth of Al3Sc, with solid Al4C3 favoured", "100 to 125 °C": "the cycles deposit an excess of the co-reactant's metal, with solid Al4C3 favoured", "150 °C": "the cycles deposit an excess of the co-reactant's metal, off the film's composition, with solid Al4C3 favoured", "175 °C": "the cycles deposit an excess of the co-reactant's metal, off the film's composition, with solid C favoured", "200 to 300 °C": "no growth of Al3Sc, with solid C favoured", "325 °C": "no growth of Al3Sc, with solid C favoured; the co-reactant by itself, from the clean face, goes on depositing its own metal", "350 to 525 °C": "the cycles deposit an excess of the co-reactant's metal, with solid C favoured; the co-reactant by itself, from the clean face, goes on depositing its own metal", "550 to 650 °C": "the cycles deposit an excess of the co-reactant's metal, off the film's composition, with solid C favoured; the co-reactant by itself, from the clean face, goes on depositing its own metal"}, "°C": [100, 150, 200, 250, 300, 350, 400], "Sc in a cycle": [0.0054, 0.16, 0, 0, 0, 0, 0], "Al in a cycle": [1.8, 62, 0, 0, 0.051, 1.1, 7.6], "Sc from the precursor alone": [0, 0, 0, 0, 0, 0, 0], "atoms from Al(C2H5)3 alone, in one dose after a long exposure of the clean face": [0.021, 0, 0, 0, 0.018, 1.0, 7.4], "still_changing_in_the_last_cycle": "75 and 300 °C", "at_75_°C_where_the_cycles_give_no_growth": {"left_on_each_nm2": {"Al*": 14, "Al(C2H5)*": 4.6, "H*": 2.4, "ScCl3*": 2.3}, "most_limiting_step": "ScCl* → Sc* + Cl*, in the dose and purge of Al(C2H5)3. Its barrier on the bare face is 1.01 eV. Made ten times faster both ways, it raises the growth a few cycles later from 1.7e-05 to 5.2e-05, the most of 20 tried that pile up no residue. Over the last 20 of 200 more cycles the mean growth is 7.8e-05 with that haste, and 3.4e-05 without. It makes a bare adatom, which real growth may not need."}}, "RPBE": {"outcomes": {"50 to 425 °C": "no growth of Al3Sc", "450 to 650 °C": "no growth of Al3Sc; the co-reactant by itself, from the clean face, goes on depositing its own metal"}, "°C": [100, 150, 200, 250, 300, 350, 400], "Sc in a cycle": [0, 0, 0.0074, 0, 0.01, 0.017, 0.024], "Al in a cycle": [0, 0, 0, 0, 0.03, 0.038, 0.05], "Sc from the precursor alone": [0, 0, 0, 0, 0, 0, 0], "at_400_°C_where_the_cycles_give_no_growth": {"left_on_each_nm2": {"C*": 0.27, "Al*": 0.13}, "most_limiting_step": "Al(C2H5)3* → Al(C2H5)2* + C2H5*, in the dose and purge of Al(C2H5)3. Its barrier on the bare face is 0.24 eV. Made ten times faster both ways, it raises the growth a few cycles later from 0.024 to 0.21, the most of 12 tried that pile up no residue. Over the last 20 of 200 more cycles the mean growth is 0.22 with that haste, and 0.024 without."}}, "rev-vdW-DF2, if every adsorbate crowds every other": {"50 to 125 °C": "no growth of Al3Sc", "150 °C": "the cycles deposit an excess of the co-reactant's metal", "175 °C": "self-limited growth, off the film's composition", "200 °C": "the cycles deposit an excess of the co-reactant's metal, with solid C favoured", "225 °C": "no growth of Al3Sc, with solid C favoured", "250 to 350 °C": "the cycles deposit an excess of the co-reactant's metal, with solid C favoured; the co-reactant by itself, from the clean face, goes on depositing its own metal", "375 to 400 °C": "growth, off the film's composition, with solid C favoured; the co-reactant by itself, from the clean face, goes on depositing its own metal", "425 to 450 °C": "growth, with solid C favoured; the co-reactant by itself, from the clean face, goes on depositing its own metal", "475 °C": "growth, off the film's composition, with solid C favoured; the co-reactant by itself, from the clean face, goes on depositing its own metal", "500 °C": "growth, with solid C favoured; the co-reactant by itself, from the clean face, goes on depositing its own metal", "525 to 575 °C": "growth, off the film's composition, with solid C favoured; a dose converts or removes nearly all of the main solid within reach, so the amounts may depend on that assumed depth; the co-reactant by itself, from the clean face, goes on depositing its own metal", "600 °C": "growth, with solid C favoured; a dose converts or removes nearly all of the main solid within reach, so the amounts may depend on that assumed depth; the co-reactant by itself, from the clean face, goes on depositing its own metal", "625 to 650 °C": "growth, off the film's composition, with solid C favoured; a dose converts or removes nearly all of the main solid within reach, so the amounts may depend on that assumed depth; the co-reactant by itself, from the clean face, goes on depositing its own metal"}, "rev-vdW-DF2, if a metal atom can join or leave the film with one halogen, as at a kink": {"50 °C": "no growth of Al3Sc, with solid C favoured", "75 °C": "no growth of Al3Sc, with solid Al4C3 favoured", "100 °C": "the cycles deposit an excess of the co-reactant's metal, with solid Al4C3 favoured", "125 °C": "the cycles deposit an excess of the co-reactant's metal, with solid C favoured", "150 to 300 °C": "no growth of Al3Sc, with solid C favoured", "325 °C": "no growth of Al3Sc, with solid C favoured; the co-reactant by itself, from the clean face, goes on depositing its own metal", "350 to 600 °C": "the cycles deposit an excess of the co-reactant's metal, with solid C favoured; the co-reactant by itself, from the clean face, goes on depositing its own metal", "625 to 650 °C": "the cycles deposit an excess of the co-reactant's metal, off the film's composition, with solid C favoured; the co-reactant by itself, from the clean face, goes on depositing its own metal"}}, "one_simulated_cycle": {"about": "Cycle 30 of rev-vdW-DF2's simulation at 400 °C, on each nm². Only the largest amounts are given.", "doses": [{"dose": "ScCl3", "gases_given_off_less_taken_up": {"C2H4(g)": 0.24, "H2(g)": 0.14, "Al(C2H5)3(g)": 0.042, "C2H2(g)": 0.0095}, "left_after_its_purge": {"Al*": 14, "C2*": 6.6, "Al(C2H5)*": 0.6, "C*": 0.48}, "change_in_solids": {"Al(s)": 0.33}}, {"dose": "Al(C2H5)3", "gases_given_off_less_taken_up": {"C2H4(g)": 25, "H2(g)": 14, "Al(C2H5)3(g)": -8.8, "C2H2(g)": 0.87}, "left_after_its_purge": {"Al*": 14, "C2*": 6.6, "Al(C2H5)*": 0.97, "C*": 0.48}, "change_in_solids": {"Al(s)": 8.4}}]}, "simulated_window_up_to_400_°C": {"rev-vdW-DF2": "none", "r²SCAN+rVV10": "none", "optB88-vdW": "none", "RPBE": "none", "agreement": "No functional has one.", "rev-vdW-DF2, if every adsorbate crowds every other": "none", "rev-vdW-DF2, if a metal atom can join or leave the film with one halogen, as at a kink": "none"}}